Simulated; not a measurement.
{"formula": "TaNbIr2Sn2", "space_group": "Pm", "property": "Mössbauer parameters", "of": {"nucleus": "193Ir"}, "method": {"name": "r²SCAN", "program": "dft", "known_error": "These runs use's own PAW data, which differ from the ground state's."}, "notes": ["Spin–orbit coupling is left out, which can move the gradients at and beside Ta, Ir and Sn. In our tests it moved some heavy elements' by next to nothing, and Bi's in Bi₂Se₃ by over half.", "Where the asymmetry is near 1, the signs and Vzz's axis say little.", "The remaining notes are on the crystal's structure and ground state.", "In an intermetallic compound, boride, carbide or silicide of a transition metal, the gap in r²SCAN can be too wide as well as too narrow."], "structure": {"cell": {"a": 8.766, "b": 4.383, "c": 13.148, "beta": 109.47}, "sites": [["Ta", "1a", 0, 0, 0], ["Ta", "1a", 0.2498, 0, 0.5], ["Ta", "1a", 0.5, 0, 0.0002], ["Ta", "1b", 0.125, 0.5, 0.75], ["Nb", "1a", 0.7501, 0, 0.5003], ["Nb", "1b", 0.375, 0.5, 0.2502], ["Nb", "1b", 0.625, 0.5, 0.7503], ["Nb", "1b", 0.875, 0.5, 0.25], ["Ir", "1a", 0.1876, 0, 0.875], ["Ir", "1a", 0.4368, 0, 0.3756], ["Ir", "1a", 0.6878, 0, 0.876], ["Ir", "1a", 0.9386, 0, 0.3754], ["Ir", "1b", 0.0621, 0.5, 0.1242], ["Ir", "1b", 0.3114, 0.5, 0.6248], ["Ir", "1b", 0.562, 0.5, 0.1243], ["Ir", "1b", 0.8138, 0.5, 0.6257], ["Sn", "1a", 0.1249, 0, 0.2498], ["Sn", "1a", 0.3752, 0, 0.7501], ["Sn", "1a", 0.625, 0, 0.2502], ["Sn", "1a", 0.875, 0, 0.7504], ["Sn", "1b", 0.25, 0.5, -0.0001], ["Sn", "1b", 0.5003, 0.5, 0.5005], ["Sn", "1b", 0.75, 0.5, 0.0002], ["Sn", "1b", 0.9998, 0.5, 0.5]], "relaxed_in": "r²SCAN", "starting_structure": "a calculated one from the Open Quantum Materials Database"}, "values": {"sites": {"Ir1": {"isomer_shift_mm_per_s": 1.1, "quadrupole_splitting_mm_per_s": 0.04, "Vzz_1e21_V_per_m2": 0.28, "asymmetry": 0.48, "Vzz_axis": "along a"}, "Ir2": {"isomer_shift_mm_per_s": 1.07, "quadrupole_splitting_mm_per_s": -0.18, "Vzz_1e21_V_per_m2": -1.19, "asymmetry": 0.16, "Vzz_axis": "along its bonds to Sn and Ta"}, "Ir3": {"isomer_shift_mm_per_s": 1.09, "quadrupole_splitting_mm_per_s": 0.21, "Vzz_1e21_V_per_m2": 1.25, "asymmetry": 0.74, "Vzz_axis": "along b"}, "Ir4": {"isomer_shift_mm_per_s": 1.07, "quadrupole_splitting_mm_per_s": -0.17, "Vzz_1e21_V_per_m2": -1.09, "asymmetry": 0.44, "Vzz_axis": "along its bonds to Sn and Ta"}, "Ir5": {"isomer_shift_mm_per_s": 1.08, "quadrupole_splitting_mm_per_s": -0.19, "Vzz_1e21_V_per_m2": -1.06, "asymmetry": 0.96, "Vzz_axis": "along b"}, "Ir6": {"isomer_shift_mm_per_s": 1.09, "quadrupole_splitting_mm_per_s": 0.2, "Vzz_1e21_V_per_m2": 1.32, "asymmetry": 0.04, "Vzz_axis": "along its bonds to Nb and Sn"}, "Ir7": {"isomer_shift_mm_per_s": 1.08, "quadrupole_splitting_mm_per_s": 0.16, "Vzz_1e21_V_per_m2": 0.92, "asymmetry": 0.95, "Vzz_axis": "along a"}, "Ir8": {"isomer_shift_mm_per_s": 1.07, "quadrupole_splitting_mm_per_s": -0.19, "Vzz_1e21_V_per_m2": -1.26, "asymmetry": 0.11, "Vzz_axis": "along its bonds to Sn and Ta"}}, "mean_isomer_shift_mm_per_s": 1.08}, "ground_state": {"method": "r²SCAN", "program": "dft", "energy_above_hull_meV_per_atom": 0, "magnetic_order": "none"}, "notes_on_the_results": {"notes": ["The parameters are for atoms at rest. Velocities are for the γ ray of 73 keV. The splitting has the sign of eQVzz, for the ground level's tabulated quadrupole moment Q of +751 mb (Stone, IAEA, INDC(NDS)-0833, 2021). A site's number counts its element's sites in the structure's order.", "By Löwdin's projections in the DFT code, Ir3's d orbitals hold 8.01 electrons, and dxy + dx²−y² − (dxz + dyz)/2 − dz² is 0.00, with z along the axis of Vzz; Ir6's d orbitals hold 8.01 electrons, and dxy + dx²−y² − (dxz + dyz)/2 − dz² is 0.00, with z along the axis of Vzz; Ir8's d orbitals hold 8.01 electrons, and dxy + dx²−y² − (dxz + dyz)/2 − dz² is 0.00, with z along the axis of Vzz. These counts move charge from anions to cations, so they compare only between sites with like neighbours, and to about 0.03 electron. A positive imbalance makes Vzz more positive, but uneven p orbitals, which aren't counted, often outweigh it.", "The isomer shift is against Ir metal, from the density at the nucleus by a straight line that is fitted to the measured shifts of 7 sites. So few sites make the known error itself unsure, and five of them are complex ions, which we calculated in salts of our own choice."]}, "run_times": {"this_property": ["r²SCAN single point with electric field gradients (24 atoms, 72 k-points): 1.8 min on 4 vCPUs (Intel Xeon).", "r²SCAN single point (24 atoms, 72 k-points): 62 s on 16 vCPUs (Intel Xeon).", "Together these used 24 vCPU-minutes."]}}